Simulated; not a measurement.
{"formula": "Rh2MnGe", "space_group": "Fm-3m", "property": "magnetic ground state among collinear orders", "method": {"name": "r²SCAN", "program": "dft", "known_error": "On metals of V to Ni other than oxides and halides in our tests, it told rightly whether a magnet has a net moment or is an antiferromagnet in 82 of 96, made strong magnets' net moments 14% too large on average, and gave moments to 13 of 22 that have no magnetic order."}, "notes": ["The moments are spins alone, and a site's is that within a sphere whose radius is about 0.4 of its atom's shortest bond.", "The polarisation is averaged over about 0.1 eV.", "Moments that are too large can reverse the polarisation's sign, as they do in iron.", "In our tests r²SCAN made most magnetic metals' net moments too large, a few by over half. A weak moment can be several times too large, and even a large one may not be real."], "caution": "Some of these results are doubtful; see the notes after them.", "structure": {"cell": {"a": 6.036}, "sites": [["Rh", "8c", 0.25, 0.25, 0.25], ["Mn", "4a", 0, 0, 0], ["Ge", "4b", 0.5, 0.5, 0.5]], "relaxed_in": "r²SCAN", "starting_structure": "a calculated one from the Materials Project"}, "values": {"magnetic_order": "ferromagnetic", "kind_of_order_is_decided_in_this_method": true, "net_moment_μB_per_formula_unit": 5.01, "magnetisation_T": 1.06, "site_moments_μB": {"Rh": 0.55, "Mn": 3.87}, "spin_polarisation_at_fermi_level_percent": 83, "list_of_orders": [{"order": "parallel spins", "energy_meV_per_magnetic_atom": 0}, {"order": "spins opposed in 1/4 of the Mn–Mn pairs at 4.27 Å and half at 6.04 Å", "energy_meV_per_magnetic_atom": 99}, {"order": "spins opposed in 2/3 of the Mn–Mn pairs at 4.27 Å and 1/3 at 6.04 Å", "energy_meV_per_magnetic_atom": 133}, {"order": "spins opposed in 2/3 of the Mn–Mn pairs at 4.27 Å and none at 6.04 Å", "energy_meV_per_magnetic_atom": 145}]}, "measured": ["The measured magnetic order is ferromagnetic (quoted by Benichou et al., Revista Mexicana de Física, 2022).", "The measured net moment is 4.62 μB per formula unit (quoted by Kurtulus et al., arXiv:cond-mat/0406588, 2004).", "A real order can be non-collinear, or repeat over a longer distance than any of the few arrangements that are calculated.", "A measured moment includes the orbital part, which a calculation without spin–orbit coupling leaves out.", "Measured: saturation moment per atom 1.07 μB (L21, spontaneous magnetisation at 4.2 or 5 K).", "Measured: saturation moment per atom 1.16 μB (L2_1 Heusler).", "Measured: saturation moment per atom 1.155 μB (saturation magnetisation).", "Measured: saturation moment per atom 1.07 μB (L2_1)."], "ground_state": {"method": "r²SCAN", "program": "dft", "energy_above_hull_meV_per_atom": 0}, "notes_on_the_results": {"notes": ["By their coarse meshes of k-points, the list's energies can be several meV off.", "This is the lowest state found from six collinear starts. The list's distances and energies, per Mn, are from rougher runs with fewer k-points, on the structure relaxed from parallel spins. One opposed order ends in a cell of another shape, which differs from this one by a strain of up to 9%, and lies 59 meV per Mn above this state. That isn't a coupling of the spins. An order that turns over less often, as with two layers up and two down, lies closer to parallel spins, at +99 meV per Mn in the rougher runs, but isn't counted as the best other state. The list leaves out further states, from +147 up."]}}